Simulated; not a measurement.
{"material": "amorphous Si₇₉Ba₂₁ oxynitride with 61% N", "family": "silicate glasses and oxynitrides", "design": {"base": "Si", "second": "Ba", "second_percent": 21, "third": null, "third_percent": 0, "fourth": null, "fourth_percent": 0, "nitrogen": 61}, "nominal_atomic_percent": {"Ba": 8.85, "N": 35.28, "O": 22.56, "Si": 33.31}, "method": "One cell of this glass, which learned potentials quenched from the melt and DFT then relaxed. One cell's values scatter about the glass's. Springs kept the hot anions from pairing. So fast a quench leaves more disorder than a real glass has, and the composition may really crystallise or unmix. VASP then calculated the cells in r²SCAN+rVV10 at one k-point, without spin. A cell counts as relaxed if no force is over 0.15 eV/Å. A learned potential proposes how the ions follow a strain or a field, and directions in which it slides are pinned. That can leave one cell's modulus a fifth too high. The moduli are Voigt's averages, an upper bound. Neighbours are counted within 1.32 times the cation's usual distance to its three nearest anions, and their means are over the cations. The mean bond length averages each kind of bond's median. The formation energy is from the elements' crystals and molecules, whose runs had their own cutoff and k-meshes, with no correction. The electrons' responses are plain r²SCAN's. The spectrum is of independent electrons on a finer mesh, with the empty bands raised by HSE06's shift. Tauc's line is fitted where α is 30,000 to 200,000 per cm, and no gap is given where it ends well below the cells' lowest transitions. The index is at 633 nm, from ε∞ in a finite field, with that spectrum's dispersion.", "check_against_measurements": {"summary": "Against measurements on dense films and bulk glasses of oxides and oxynitrides, this method's mean error, and its root-mean-square error in a change, were: density 1% low and 5% (45 cases); Young's modulus 18% low and 21% (29 cases); index 1% high and 3% (34 cases); dielectric constant κ 3% low and 37% (76 cases); Tauc gap 13% low and 23% (31 cases, and 1 with no value). Over amorphous materials of all sorts, they were 1% high and 2% for 50 bond lengths, and 1% high and 13% for 53 coordination numbers. No formation energy or thermal conductivity was compared.", "properties": {"density": {"bar": "met", "least_change_taken_as_resolved": "12%"}, "Young's modulus": {"bar": "missed, with an error in a change of 21% (23% among films), against a bar of 11% and 64% for predicting no change", "least_change_taken_as_resolved": "26%"}, "refractive index": {"bar": "missed, with an error in a change of 4.1% among films, against a bar of 3.5% and 19% for predicting no change", "least_change_taken_as_resolved": "7%"}, "dielectric constant κ": {"bar": "missed, with an error in a change of 37% (45% among films), against a bar of 15% and 90% for predicting no change", "least_change_taken_as_resolved": "45%"}, "Tauc gap": {"bar": "missed, with an error in a change of 23%, against a bar of 9% and 39% for predicting no change", "least_change_taken_as_resolved": "26%"}, "mean bond length": {"bar": "missed, with an error in a change of 2.7% among films, against a bar of 2% and 22% for predicting no change", "least_change_taken_as_resolved": "4%"}, "mean coordination number": {"bar": "missed, with an error in a change of 13% (15% among films), against a bar of 10% and 69% for predicting no change", "least_change_taken_as_resolved": "17%"}}}, "atoms_in_the_cell": {"Ba": 9, "N": 36, "O": 23, "Si": 34}, "density_g_per_cm3": 3.647, "youngs_modulus_gpa": 108.112, "mean_coordination": 4.628, "mean_bond_length_angstrom": 2.083, "formation_energy_ev_per_atom": -1.854, "bulk_modulus_gpa": 78.189, "shear_modulus_gpa": 42.579, "failures": [], "structure_from_the_learned_potential": {"cubic_cell_side_angstrom": 11.203, "positions_angstrom": {"Ba": [[2.818, 10.673, 1.255], [0.893, 5.066, 1.659], [10.484, 1.493, 2.009], [5.455, 8.365, 1.175], [5.627, 9.151, 7.965], [2.948, 2.313, 6.857], [0.121, 8.641, 0.585], [3.827, 2.768, 2.681], [6.035, 6.056, 4.913]], "N": [[10.17, 8.526, 4.959], [9.052, 8.383, 7.848], [8.814, 3.519, 8.603], [3.873, 5.62, 6.244], [4.207, 5.795, 8.99], [8.697, 6.045, 9.864], [7.448, 1.169, 1.686], [8.953, 10.424, 6.607], [1.887, 6.151, 10.603], [4.725, 0.477, 8.213], [1.685, 7.186, 4.744], [9.135, 10.207, 1.39], [0.895, 1.41, 5.087], [0.611, 10.363, 3.32], [11.133, 1.989, 9.531], [3.278, 8.055, 7.626], [0.561, 0.085, 11.035], [11.195, 3.434, 7.024], [9.147, 10.777, 9.708], [8.782, 3.683, 2.275], [6.917, 0.274, 5.25], [5.015, 9.49, 5.343], [6.456, 4.511, 10.318], [9.786, 6.349, 1.38], [8.668, 8.302, 10.653], [7.267, 6.096, 1.239], [9.121, 11.017, 3.897], [6.722, 9.797, 2.996], [3.445, 5.88, 3.465], [4.509, 5.774, 0.606], [1.615, 5.674, 7.823], [6.738, 2.226, 7.086], [2.265, 10.008, 5.624], [6.802, 4.929, 7.883], [5.997, 3.668, 1.816], [7.35, 2.737, 4.178]], "O": [[4.786, 2.207, 5.042], [3.1, 0.108, 3.808], [0.677, 8.481, 6.988], [4.862, 0.854, 0.915], [1.622, 4.537, 5.295], [3.497, 8.789, 3.283], [3.904, 9.983, 10.263], [11.029, 10.709, 8.261], [6.521, 1.545, 10.026], [6.842, 10.409, 11.133], [8.431, 4.224, 5.922], [8.472, 5.529, 3.857], [2.699, 1.275, 9.848], [2.323, 10.489, 8.196], [1.534, 2.524, 0.737], [7.418, 8.611, 5.451], [4.814, 3.127, 8.666], [10.989, 7.261, 9.398], [9.447, 1.648, 6.03], [10.304, 3.357, 4.377], [10.836, 6.165, 6.114], [1.784, 7.518, 1.915], [11.116, 4.607, 9.514]], "Si": [[10.524, 3.337, 8.659], [8.701, 3.874, 4.292], [0.834, 5.949, 9.321], [6.457, 9.894, 4.65], [5.999, 4.944, 0.726], [7.741, 3.6, 7.229], [9.522, 10.104, 8.142], [5.448, 4.618, 8.91], [10.376, 9.87, 3.914], [9.362, 7.461, 9.235], [3.246, 6.384, 7.606], [1.539, 11.173, 4.556], [0.659, 4.958, 6.578], [2.164, 9.211, 7.172], [1.292, 1.615, 10.628], [3.465, 11.115, 9.2], [8.623, 5.392, 2.207], [7.828, 4.75, 9.33], [6.31, 1.878, 5.376], [3.615, 9.854, 4.597], [8.602, 0.389, 5.457], [7.294, 2.777, 2.394], [2.597, 7.374, 3.269], [6.331, 0.803, 0.308], [0.322, 7.602, 5.659], [5.76, 1.732, 8.549], [7.965, 10.811, 2.476], [3.506, 5.917, 10.539], [8.564, 6.737, 0.258], [2.758, 5.745, 5.002], [10.752, 0.298, 9.693], [8.455, 9.973, 11.07], [8.874, 8.79, 6.139], [10.86, 2.395, 5.618]]}}, "structure_relaxed_by_dft": {"cubic_cell_side_angstrom": 11.173, "positions_angstrom": {"Ba": [[2.812, 10.68, 1.295], [0.95, 5.058, 1.73], [10.492, 1.546, 2.052], [5.419, 8.368, 1.171], [5.617, 9.077, 7.912], [2.879, 2.171, 6.85], [0.298, 8.571, 0.402], [3.809, 2.8, 2.702], [6.053, 6.08, 4.91]], "N": [[10.107, 8.533, 4.817], [9.02, 8.361, 7.81], [8.791, 3.506, 8.573], [3.878, 5.641, 6.221], [4.177, 5.772, 8.975], [8.639, 6.039, 9.818], [7.479, 1.165, 1.675], [8.943, 10.407, 6.593], [1.866, 6.136, 10.578], [4.73, 0.427, 8.216], [1.664, 7.171, 4.67], [9.168, 10.05, 1.594], [0.844, 1.403, 5.05], [0.563, 10.353, 3.226], [11.128, 1.995, 9.51], [3.223, 8.034, 7.621], [0.576, 0.099, 11.027], [11.16, 3.435, 6.996], [9.178, 10.706, 9.761], [8.752, 3.684, 2.299], [6.88, 0.272, 5.28], [4.96, 9.481, 5.373], [6.42, 4.502, 10.292], [9.803, 6.296, 1.361], [8.727, 8.263, 10.657], [7.258, 6.082, 1.239], [9.061, 11.055, 3.885], [6.642, 9.796, 3.009], [3.481, 5.89, 3.446], [4.48, 5.749, 0.627], [1.608, 5.638, 7.787], [6.707, 2.21, 7.08], [2.213, 9.999, 5.61], [6.762, 4.904, 7.857], [5.981, 3.644, 1.805], [7.311, 2.73, 4.176]], "O": [[4.744, 2.202, 5.049], [3.044, 0.136, 3.803], [0.625, 8.455, 6.919], [4.892, 0.83, 0.931], [1.639, 4.532, 5.254], [3.507, 8.803, 3.278], [3.9, 9.895, 10.272], [10.994, 10.727, 8.223], [6.54, 1.503, 9.999], [6.928, 10.353, 0.04], [8.377, 4.236, 5.9], [8.468, 5.546, 3.849], [2.725, 1.245, 9.857], [2.304, 10.447, 8.202], [1.561, 2.537, 0.758], [7.373, 8.601, 5.454], [4.778, 3.089, 8.657], [10.964, 7.218, 9.322], [9.384, 1.682, 6.045], [10.27, 3.375, 4.369], [10.804, 6.153, 6.041], [1.863, 7.517, 1.853], [11.07, 4.593, 9.504]], "Si": [[10.499, 3.329, 8.633], [8.66, 3.878, 4.276], [0.835, 5.909, 9.281], [6.397, 9.881, 4.671], [5.979, 4.927, 0.728], [7.71, 3.583, 7.205], [9.496, 10.074, 8.131], [5.408, 4.585, 8.886], [10.206, 9.809, 3.553], [9.337, 7.435, 9.188], [3.224, 6.365, 7.585], [1.441, 11.109, 4.508], [0.654, 4.955, 6.527], [2.111, 9.185, 7.144], [1.311, 1.624, 10.614], [3.469, 11.04, 9.204], [8.618, 5.392, 2.204], [7.788, 4.727, 9.3], [6.274, 1.872, 5.378], [3.576, 9.867, 4.601], [8.576, 0.401, 5.457], [7.275, 2.77, 2.399], [2.626, 7.38, 3.242], [6.361, 0.787, 0.319], [0.275, 7.616, 5.548], [5.747, 1.704, 8.528], [7.899, 10.817, 2.541], [3.486, 5.897, 10.523], [8.572, 6.698, 0.256], [2.769, 5.749, 4.974], [10.744, 0.308, 9.682], [8.533, 9.889, 11.148], [8.876, 8.792, 6.068], [10.801, 2.396, 5.605]]}}, "run_times": ["melt and quench on the learned potential PET-MAD-S 1.6 (with VASP's single points, to correct its pressure), 6 runs (102 atoms): 3,739 to 6,638 s each on 4 vCPUs (AMD EPYC, Intel Xeon).", "r²SCAN+rVV10 relaxation in VASP, 6 runs (102 atoms): 322 to 3,564 s each on 16 vCPUs (AMD EPYC).", "r²SCAN response to a field in VASP, 4 runs (102 atoms): 1,332 to 1,877 s each on 16 vCPUs (AMD EPYC).", "r²SCAN+rVV10 force constants in VASP, 4 runs (102 atoms): 501 to 734 s each on 16 vCPUs (AMD EPYC).", "r²SCAN+rVV10 elastic constants in VASP, 6 runs (102 atoms): 734 to 1,350 s each on 16 vCPUs (AMD EPYC, Intel Xeon).", "HSE06 levels in VASP, 4 runs (102 atoms): 183 to 223 s each on 16 vCPUs (AMD EPYC).", "r²SCAN optical spectrum in VASP, 4 runs (102 atoms): 653 to 937 s each on 16 vCPUs (AMD EPYC)."]}